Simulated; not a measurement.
{"formula": "Pd5Au2Bi", "space_group": "I4/mmm", "property": "Bader charges", "method": {"name": "r²SCAN, with Bader's analysis of the density", "program": "our DFT code", "known_error": "In our tests on over 100 crystals, our DFT code's and VASP's mean charges of an element differed by 0.01 e in the median, and by about 0.3 e at most, in perchlorates, where our DFT code's match a calculation with all the electrons."}, "notes": ["Sites are numbered by element in the order of the structure's list, and are given only where an element's atoms differ by 0.05 e or more.", "A Bader charge is not an oxidation state: in a salt it's usually smaller, and in an alloy it also counts how the atoms share the space.", "Our own script averages the atoms' charges, and gives any maximum of the density on a bond between two like atoms of a non-metal or metalloid to those atoms.", "Electrons between the atoms, as in an electride, count as an atom's unless the density has a maximum there.", "The values leave out spin–orbit coupling."], "values": {"mean_charges_e": {"Pd": -0.09, "Au": -0.12, "Bi": 0.7}, "charges_of_unlike_sites_e": {"Pd1": -0.2, "Pd2": -0.07}, "mean_basin_volumes_Å3": {"Pd": 15.9, "Au": 17.7, "Bi": 18.4}}, "structure": {"cell": {"a": 4.146, "c": 15.495}, "sites": [["Pd", "2a", 0, 0, 0], ["Pd", "8g", 0, 0.5, 0.1262], ["Au", "4e", 0, 0, 0.2488], ["Bi", "2b", 0, 0, 0.5]], "relaxed_in": "r²SCAN", "starting_structure": "a calculated one from the Alexandria database"}, "ground_state": {"method": "r²SCAN", "program": "our DFT code", "energy_above_hull_meV_per_atom": 0, "magnetic_order": "none"}, "run_times": {"this_property": ["Our DFT code, r²SCAN single point with Bader charges (8 atoms, 800 k-points): 19 s on 4 vCPUs (AMD EPYC)."]}}